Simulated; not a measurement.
{"formula": "Ni2Pt6Ge", "space_group": "C2/m", "property": "Bader charges", "method": {"name": "r²SCAN, with Bader's analysis of the density", "program": "our DFT code", "known_error": "In our tests on over 100 crystals, our DFT code's and VASP's mean charges of an element differed by 0.01 e in the median, and by about 0.3 e at most, in perchlorates, where our DFT code's match a calculation with all the electrons."}, "notes": ["Sites are numbered by element in the order of the structure's list, and are given only where an element's atoms differ by 0.05 e or more.", "A Bader charge is not an oxidation state: in a salt it's usually smaller, and in an alloy it also counts how the atoms share the space.", "Our own script averages the atoms' charges, and gives any maximum of the density on a bond between two like atoms of a non-metal or metalloid to those atoms.", "Electrons between the atoms, as in an electride, count as an atom's unless the density has a maximum there.", "The values leave out spin–orbit coupling.", "The remaining notes are on the crystal's structure and ground state.", "r²SCAN can give a metal moments that are too large, or that the real one lacks, and can choose the wrong order."], "caution": "The crystal's structure or ground state is in some doubt; see the notes after the results.", "structure": {"cell": {"a": 8.559, "b": 3.88, "c": 8.037, "beta": 104.56}, "sites": [["Ni", "4i", 0.3148, 0, 0.7618], ["Pt", "4i", 0.0099, 0, 0.3153], ["Pt", "4i", 0.338, 0, 0.4465], ["Pt", "4i", 0.3442, 0, 0.0959], ["Ge", "2a", 0, 0, 0]], "relaxed_in": "r²SCAN", "starting_structure": "a calculated one from the Alexandria database"}, "values": {"mean_charges_e": {"Ni": 0.49, "Pt": -0.3, "Ge": 0.84}, "charges_of_unlike_sites_e": {"Pt1": -0.3, "Pt2": -0.18, "Pt3": -0.42}, "mean_basin_volumes_Å3": {"Ni": 10.0, "Pt": 16.3, "Ge": 11.3}}, "ground_state": {"method": "r²SCAN", "program": "our DFT code", "energy_above_hull_meV_per_atom": 53, "magnetic_order": "ferromagnetic", "kind_of_order_is_decided_in_this_method": false}, "notes_on_the_results": {"notes": ["The remaining notes are on the crystal's structure and ground state.", "The magnetic order is undecided, since the lowest states are too close to rank with confidence."]}, "run_times": {"this_property": ["Our DFT code, r²SCAN single point with Bader charges (9 atoms, 784 k-points, spin-polarised): 82 s on 16 vCPUs (AMD EPYC)."]}}